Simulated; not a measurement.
{"property": "core-level binding energies and their shifts (XPS)", "surface": "Ru(0001), with a quarter layer of O in hcp hollows (2×2)", "species": "TiI4 (titanium tetraiodide), adsorbed whole. Its Ti is bonded to 1 O and 2 Ru of the surface; 1 of its I is bonded to 1 Ru of the surface; 2 of its I are each bonded to 3 Ru of the surface. Within the slab 2 Ru–O bonds opened and 1 Ru–O bond formed.", "structure_from": "r²SCAN+rVV10 in our DFT code relaxed it, after a search with a learned potential. It's the lowest structure found in which the adsorbate stays whole, but the search also met a lower product of a reaction. In that functional it lies at -4.77 eV from the clean slab and the free adsorbate.", "series": ["Core levels after adsorption of compounds of Ti on Ru(0001), with a quarter layer of O in hcp hollows (2×2), changing the ligands", "Core levels after adsorption of the compounds MI4 on Ru(0001), with a quarter layer of O in hcp hollows (2×2), changing the central atom M", "Core levels after adsorption of TiI4 on the metals, nitrides and oxides that meet in selective deposition, changing the surface", "Core levels after adsorption of TiI4 on Ru(0001), changing how the surface is ended"], "slab": "The slab was cut from the bulk crystal, with 4 atomic layers. The lowest 2 are held at the bulk's places. Here its cell has 64 Ru, 4 O, Ti and 4 I in all, on 1.01 nm², which makes 0.99 of the added species per nm².", "definition": "A binding energy is the energy that takes one electron out of that atom's core shell, with the other electrons relaxed and the nuclei held, as in the main line of an X-ray photoelectron spectrum (XPS). It counts from the Fermi level. For a shift from a gas, the clean face's work function is added. A shift is this line less the other, so that a positive one is a higher binding energy. Its initial-state part is the change in the depth of the shell's Kohn–Sham level without a hole, and its final-state part is the rest, which is negative where the hole is better screened. Satellites, multiplets and vibrations are left out.", "method": "Plane-wave PAW DFT in VASP 6.6.1, in r²SCAN, RPBE and PBEsol, all on that one structure, with a cutoff of 450 eV, real-space projectors, Gaussian smearing of 0.15 eV, a shifted 3×3 mesh, and the Coulomb kernel cut off across the vacuum. The PAW files are Ru, O, Ti_sv and I. Each energy is the difference of two self-consistent total energies, with and without the hole (ΔSCF). The hole is spherical and has no spin, and the rest of the core is frozen. The runs have no spin. The electron goes to the Fermi level. Our own classical correction, for a charge and its mirror image with the calculated dipole, takes out the repulsion of the hole's periodic images. Charges are Bader's, from critic2, and count the hole's own. They're only a rough guide to a shift, since a hole makes its atom's basin swell, and the border between two atoms of one element moves easily. So a species' gain of Bader electrons overstates what the hole draws from the slab, most of all where its atom is bonded to the surface. A bond here is a distance within about 0.4 Å of the sum of two covalent radii.", "scale": "The calculation gives only differences, so each functional is made to match one measured line of each element, which no shift depends on: Ti 2p3/2 at 453.8 eV from the Fermi level in titanium (as given by the X-Ray Data Booklet); I 3d5/2 at 627.56 eV in HI gas (as given by Beach, 1985); Ru 3d5/2 at 280 eV from the Fermi level in ruthenium (as given by the X-Ray Data Booklet); O 1s at 539.9 eV in H2O gas (as given by Ozaki et al., 2016).", "known_errors": "Our lab check was on faces of metals, clean and with atoms or small molecules. r²SCAN missed 19 measured shifts of the substrate's own top atoms by 0.07 eV on average, or 20% of their mean size (RPBE by 0.06 eV and PBEsol by 0.06 eV), and by 0.1 at most, and had the right sign in 15 of the 15 of 0.2 eV or more. It missed 34 binding energies by 0.20 eV on average, or 0.05% (RPBE by 0.26 eV and PBEsol by 0.27 eV), and by 0.7 at most. In a change of those from one species or surface to another it missed by 0.29 eV, or 23% of the changes' mean size. That met our own marks. It had no case like this one, with such a species on this sort of substrate, so these values' errors may be larger. A transition metal's own line in a compound is less sure: r²SCAN missed 6 measured shifts of Ti, Cr, Fe and Co between gases by 0.45 eV on average, or 18% (HSE06 by 0.30 eV). The scale of Ti is set in a metallic crystal, and carries over to other materials less well. On such scales r²SCAN's binding energies of gases were off from measurements by -0.1 to +0.1 eV for Sn, -1.2 to -0.3 eV for Ti, -1.1 to -0.3 eV for Cr, +0.3 to +0.4 eV for Fe and +0.2 to +0.9 eV for Co (at most 0.3%), and no other element was tested. A distance between such a line and another element's has that error too, and shifts between like compounds should be surer. On the molecules by which we chose the PAW files, r²SCAN's shifts differed on average from those of all-electron PySCF, whose whole core relaxes, by 0.09 eV for Ti (3%; 3 molecules; 0.10 eV in the final-state part alone), 0.05 eV for I (1%; 3 molecules; 0.32 eV in the final-state part alone), 0.34 eV for Ru (5%; 3 molecules; 0.07 eV in the final-state part alone) and 0.03 eV for O (2%; 8 molecules; 0.05 eV in the final-state part alone). In tests on Al, Cu or Ru, a line moved by 0.02 eV on average and 0.07 at most with the holes twice as far apart, at the same coverage (6 holes, in PBEsol); by 0.01 eV on average and 0.02 at most with a finer k-mesh (6 holes, in PBEsol); by 0.04 eV on average and 0.14 at most with a cutoff of 600 eV and exact projectors (6 holes, in r²SCAN). At the top of a tall species the holes' distance moved one by 0.11 eV. No thicker slab of a metal was tested. No shift of a surface species from a free molecule was checked against measurements, and such a one also has the error of the face's vacuum level. The lines are for this coverage, and include the field of the species in the other cells. In three PBEsol tests outside metals, a quarter of the coverage moved a line by 0.14 to 0.37 eV, or 14 to 27% of the species' change to the vacuum level. A line also depends on its structure: bonds 0.02 Å shorter moved one molecule's Hf 4f by 0.22 eV.", "doubts_on_the_structure": ["It counts as whole, but has 1 I–Ti bond stretched by over 18%, and so has gone part of the way to a reaction."], "substrate": {"about": "Its own lines are of a hole in a supercell of 96 atoms of the bulk crystal, at the slab's calculated lattice. The scales' crystals have lattices of their own, so even a pure metal's line can differ a little from the one that sets its scale.", "binding_energy_eV": {"Ru 3d5/2": {"r²SCAN": 279.99, "RPBE": 280.0, "PBEsol": 279.99}}, "clean_face's_work_function_eV": {"r²SCAN": 5.21, "RPBE": 5.02, "PBEsol": 5.3}, "work_function_with_the_species_in_r²SCAN_eV": 5.14}, "lines": [{"line": "Ti 2p3/2", "atom": "Ti1", "which_is": "Ti in TiI4, bonded to 4 I, and to O and 2 Ru of the surface", "atoms_like_it_with_itself": 1, "bond_lengths_ang": {"I": [2.64, 2.77, 2.94, 3.09], "surface O": [1.77], "surface Ru": [2.94, 3.06]}, "height_over_the_clean_face's_outermost_heavy_atom_ang": 1.2, "doubt": "So cases with and without spin compare poorly.", "binding_energy_eV": {"RPBE": 454.84, "PBEsol": 454.82}, "shifts": [{"from": "free TiI4's Ti bonded to 4 I", "eV": {"RPBE": -2.91, "PBEsol": -2.69}, "initial-state_part_in_r²SCAN_eV": -0.38, "final-state_part_in_r²SCAN_eV": -2.61}], "in_r²SCAN": {"bader_charge_without_and_with_the_hole_e": [1.69, 1.31], "species'_gain_of_bader_electrons_with_the_hole": 1.21, "correction_for_the_hole's_images_already_included_eV": 0.0}}, {"line": "I 3d5/2", "atom": "I2", "which_is": "I in TiI4, bonded to Ti, and to 3 Ru of the surface", "atoms_like_it_with_itself": 2, "bond_lengths_ang": {"Ti": [2.94], "surface Ru": [2.76, 2.77, 2.93]}, "height_over_the_clean_face's_outermost_heavy_atom_ang": 1.2, "binding_energy_eV": {"r²SCAN": 619.92, "RPBE": 619.99, "PBEsol": 620.01}, "shifts": [{"from": "free TiI4's I bonded to Ti", "eV": {"r²SCAN": -1.02, "RPBE": -1.06, "PBEsol": -0.86}, "initial-state_part_in_r²SCAN_eV": 1.36, "final-state_part_in_r²SCAN_eV": -2.38}], "in_r²SCAN": {"bader_charge_without_and_with_the_hole_e": [-0.25, 0.04], "species'_gain_of_bader_electrons_with_the_hole": 0.82, "range_of_the_like_atoms'_initial-state_shifts_from_this_one_eV": [0.0, 0.12], "correction_for_the_hole's_images_already_included_eV": 0.0}}, {"line": "I 3d5/2", "atom": "I3", "which_is": "I in TiI4, bonded to Ti, and to Ru of the surface", "atoms_like_it_with_itself": 1, "bond_lengths_ang": {"Ti": [2.77], "surface Ru": [2.7]}, "height_over_the_clean_face's_outermost_heavy_atom_ang": 1.5, "binding_energy_eV": {"r²SCAN": 619.32, "RPBE": 619.41, "PBEsol": 619.42}, "shifts": [{"from": "free TiI4's I bonded to Ti", "eV": {"r²SCAN": -1.62, "RPBE": -1.64, "PBEsol": -1.45}, "initial-state_part_in_r²SCAN_eV": 0.57, "final-state_part_in_r²SCAN_eV": -2.19}], "in_r²SCAN": {"bader_charge_without_and_with_the_hole_e": [-0.32, 0.05], "species'_gain_of_bader_electrons_with_the_hole": 0.76, "correction_for_the_hole's_images_already_included_eV": -0.01}}, {"line": "I 3d5/2", "atom": "I4", "which_is": "I in TiI4, bonded to Ti", "atoms_like_it_with_itself": 1, "bond_lengths_ang": {"Ti": [2.64]}, "height_over_the_clean_face's_outermost_heavy_atom_ang": 3.8, "binding_energy_eV": {"r²SCAN": 618.75, "RPBE": 618.87, "PBEsol": 618.86}, "shifts": [{"from": "free TiI4's I bonded to Ti", "eV": {"r²SCAN": -2.19, "RPBE": -2.18, "PBEsol": -2.01}, "initial-state_part_in_r²SCAN_eV": -0.39, "final-state_part_in_r²SCAN_eV": -1.8}], "in_r²SCAN": {"bader_charge_without_and_with_the_hole_e": [-0.5, 0.02], "species'_gain_of_bader_electrons_with_the_hole": 0.85, "correction_for_the_hole's_images_already_included_eV": -0.11}}, {"line": "Ru 3d5/2", "atom": "Ru5", "which_is": "surface Ru bonded to 9 Ru, and to I and Ti of the species", "atoms_like_it_with_itself": 2, "bond_lengths_ang": {"Ru": "2.59 to 2.81", "species I": [2.77], "species Ti": [3.06]}, "height_over_the_clean_face's_outermost_heavy_atom_ang": -1.1, "binding_energy_eV": {"r²SCAN": 279.74, "RPBE": 279.76, "PBEsol": 279.77}, "shifts": [{"from": "the substrate's own line", "eV": {"r²SCAN": -0.26, "RPBE": -0.24, "PBEsol": -0.23}, "initial-state_part_in_r²SCAN_eV": -0.23, "final-state_part_in_r²SCAN_eV": -0.03}], "in_r²SCAN": {"bader_charge_without_and_with_the_hole_e": [-0.06, -0.33], "correction_for_the_hole's_images_already_included_eV": 0.0}}, {"line": "O 1s", "atom": "O6", "which_is": "surface O bonded to 2 Ru, and to Ti of the species", "atoms_like_it_with_itself": 1, "bond_lengths_ang": {"Ru": [2.13, 2.2], "species Ti": [1.77]}, "height_over_the_clean_face's_outermost_heavy_atom_ang": 0.5, "binding_energy_eV": {"r²SCAN": 530.1, "RPBE": 530.15, "PBEsol": 530.37}, "in_r²SCAN": {"bader_charge_without_and_with_the_hole_e": [-0.99, -0.7], "correction_for_the_hole's_images_already_included_eV": 0.0}}, {"line": "Ru 3d5/2", "atom": "Ru7", "which_is": "surface Ru bonded to O and 9 Ru, and to I of the species", "atoms_like_it_with_itself": 3, "bond_lengths_ang": {"O": [2.02], "Ru": "2.59 to 2.81", "species I": [2.74]}, "height_over_the_clean_face's_outermost_heavy_atom_ang": -1.1, "binding_energy_eV": {"r²SCAN": 280.12, "RPBE": 280.11, "PBEsol": 280.12}, "shifts": [{"from": "the substrate's own line", "eV": {"r²SCAN": 0.13, "RPBE": 0.12, "PBEsol": 0.13}, "initial-state_part_in_r²SCAN_eV": 0.19, "final-state_part_in_r²SCAN_eV": -0.06}], "in_r²SCAN": {"bader_charge_without_and_with_the_hole_e": [0.24, -0.07], "range_of_the_like_atoms'_initial-state_shifts_from_this_one_eV": [-0.07, 0.02], "correction_for_the_hole's_images_already_included_eV": 0.0}}, {"line": "Ru 3d5/2", "atom": "Ru8", "which_is": "surface Ru bonded to 9 Ru, and to I of the species", "atoms_like_it_with_itself": 2, "bond_lengths_ang": {"Ru": "2.56 to 2.73", "species I": [2.76]}, "height_over_the_clean_face's_outermost_heavy_atom_ang": -1.2, "binding_energy_eV": {"r²SCAN": 279.56, "RPBE": 279.59, "PBEsol": 279.61}, "shifts": [{"from": "the substrate's own line", "eV": {"r²SCAN": -0.44, "RPBE": -0.4, "PBEsol": -0.38}, "initial-state_part_in_r²SCAN_eV": -0.39, "final-state_part_in_r²SCAN_eV": -0.05}], "in_r²SCAN": {"bader_charge_without_and_with_the_hole_e": [0.02, -0.27], "range_of_the_like_atoms'_initial-state_shifts_from_this_one_eV": [0.0, 0.06], "correction_for_the_hole's_images_already_included_eV": 0.0}}], "agreement_of_the_functionals": {"shifts_whose_sign_they_agree_on": 7, "shifts_whose_sign_they_disagree_on": 0, "their_mean_span": "0.14 eV, or 11% of the shifts' mean size"}, "clean_face's_top_atoms'_binding_energies_in_r²SCAN_eV": ["O bonded to 3 Ru, 0.0 Å deep: 530.12", "Ru bonded to O and 9 Ru, 1.1 Å deep: 280.10", "Ru bonded to 9 Ru, 1.2 Å deep: 279.49", "Ru bonded to 12 Ru, 3.2 Å deep: 280.20"], "structure": {"about": "In Å, with z along the outward normal. The atoms with lines are numbered, and the rest of the species and the slab's nearest atoms follow.", "cell_ang": [[10.788, 0.0, 0.0], [-5.394, 9.343, 0.0], [0.0, 0.0, 22.0]], "atoms": ["Ti1 0.00 0.00 0.00", "I2 1.27 -2.65 -0.01", "I3 2.48 1.20 0.28", "I4 -0.39 0.05 2.61", "Ru5 1.55 -1.19 -2.35", "O6 -1.08 1.24 -0.66", "Ru7 -3.84 -1.18 -2.32", "Ru8 0.20 -3.48 -2.41", "I -2.47 -1.86 -0.05", "O -5.29 -0.34 -1.20", "Ru 0.14 1.24 -2.40", "Ru -2.44 1.18 -2.40", "Ru 1.54 -2.72 -4.45", "Ru 0.18 -5.08 -4.42", "Ru -3.84 -2.71 -4.42", "Ru -1.18 -2.73 -4.46", "Ru 2.87 -0.40 -4.45", "Ru 2.89 -3.41 -2.33", "Ru 4.16 -1.20 -2.37", "Ru -2.53 -0.39 -4.44", "Ru 0.19 -0.38 -4.45", "Ru -2.52 -3.46 -2.34", "Ru -1.20 -1.19 -2.41", "Ru -5.23 -0.39 -4.46", "Ru 2.84 1.16 -2.40", "Ru -5.23 -3.50 -2.43", "Ru 1.45 -5.89 -2.35", "Ru -1.09 -5.89 -2.34", "Ru -5.22 1.27 -2.34", "Ru -1.07 3.49 -2.38", "O -2.49 4.22 -1.23", "O -2.51 -5.11 -1.22"]}, "run_times": ["the ground state of a slab in VASP, in PBEsol and then RPBE and then r²SCAN (73 atoms): 1,623 s on 16 vCPUs (AMD EPYC).", "a core hole of a slab in VASP, in PBEsol and then RPBE and then r²SCAN, 8 runs (73 atoms): 1,381 to 3,115 s each on 16 vCPUs (AMD EPYC, Intel Xeon)."]}